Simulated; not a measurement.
{"series": "Wet etching by HCl, with 3 further water molecules: M(OH)₂(H₂O)–PH₂", "what_changes": "the element M", "about": "These values are gathered from the members' own records, and the series may have further members that aren't given here. A pair of members is compared in the methods that have both. The methods disagree on it if two put it in opposite orders, each by more than any stated margin, and it's otherwise too close to tell if one is within that margin. Signs are counted likewise. A percentage is null where the mean size is within the margin. Agreement between methods doesn't show that they're right.", "quantities": [{"quantity": "the free-energy barrier at 25 °C, in kJ/mol, as the largest rise from the separate reactants, their complex or an intermediate", "methods_and_checks": ["Each cluster is a free molecule, whose name gives the bond that breaks after a dash, or as atoms 1 and 2 of its SMILES, and one step's rate isn't a film's etch rate. The functionals' values are def2-TZVPD single points by PySCF 2.15.1, in SMD water unless another continuum is named, on B3LYP-D4's structures, which a learned potential proposed, and with B3LYP-D4's vibrations. Any CCSD(T) is Psi4 1.11's DLPNO, with MP2's correction to the basis limit and ωB97M-V's solvation. The separate reactants are the cluster alone, and the etchant with its waters, each at 1 mol/L but for water, which is pure. Every method's barrier is along the path whose top is the lowest found by ωB97M-V, though it may start from a minimum beside that path, and every method's highest free energy is on that same path, which needn't be the lowest by the other methods. These calculations missed their check against measurements. ωB97M-V's barriers are 13 kJ/mol (17%) off on average for molecules in water, and order 49 of 53 clearly different pairs rightly, but its differences are about as far off as the measured ones are large. Against films' etch rates it's 27 kJ/mol (30%) off for Si, Ge and their compounds, and 44 (54%) too low for metals' oxides. It orders only 24 of 35 clear pairs of films rightly, and wrongly makes nitride faster than silica in dilute HF, and Ge slower than Si in H₂O₂.", "A metal starts with at most four neighbours here, fewer than it has in many solids, and so may react far more easily than its film. Its levels include its uptake of water, which is taken to be fast, so they aren't like for like with a nonmetal's. It can take up only the case's own few waters, which it shares with any second metal, so it may still have too few.", "The etchant's parts start together, and the cost of bringing them together from a dilute bath is left out."], "members": [{"member": "Al(OH)₂(H₂O)–PH₂", "note": "Binding first. Its zero leaves out the coming together of Cl⁻ and H₃O⁺ from a dilute bath, whose free energy is +22 kJ/mol by ωB97M-V at 1 mol/L, from three waters round each.", "ωB97M-V": 44.8, "PBE0-D3(BJ)": 36.4, "LC-ωPBE-D3(BJ)": 38.6, "CCSD(T)": 48.0, "ωB97M-V in C-PCM": 43.9}, {"member": "Ga(OH)₂(H₂O)–PH₂", "note": "Binding first. Its zero leaves out the coming together of Cl⁻ and H₃O⁺ from a dilute bath, whose free energy is +22 kJ/mol by ωB97M-V at 1 mol/L, from three waters round each. Its record lists a doubt.", "ωB97M-V": 73.6, "PBE0-D3(BJ)": 60.9, "r²SCAN-D4": 55.9, "LC-ωPBE-D3(BJ)": 61.2, "CCSD(T)": 74.4, "ωB97M-V in C-PCM": 72.7}, {"member": "In(OH)₂(H₂O)–PH₂", "note": "Binding first. Its zero leaves out the coming together of Cl⁻ and H₃O⁺ from a dilute bath, whose free energy is +22 kJ/mol by ωB97M-V at 1 mol/L, from three waters round each.", "ωB97M-V": 94.0, "PBE0-D3(BJ)": 82.8, "r²SCAN-D4": 77.6, "LC-ωPBE-D3(BJ)": 79.7, "CCSD(T)": 94.7, "ωB97M-V in C-PCM": 97.0}]}, {"quantity": "the path's highest free energy above the separate reactants at 25 °C, in kJ/mol", "methods_and_checks": ["Each cluster is a free molecule, whose name gives the bond that breaks after a dash, or as atoms 1 and 2 of its SMILES, and one step's rate isn't a film's etch rate. The functionals' values are def2-TZVPD single points by PySCF 2.15.1, in SMD water unless another continuum is named, on B3LYP-D4's structures, which a learned potential proposed, and with B3LYP-D4's vibrations. Any CCSD(T) is Psi4 1.11's DLPNO, with MP2's correction to the basis limit and ωB97M-V's solvation. The separate reactants are the cluster alone, and the etchant with its waters, each at 1 mol/L but for water, which is pure. Every method's barrier is along the path whose top is the lowest found by ωB97M-V, though it may start from a minimum beside that path, and every method's highest free energy is on that same path, which needn't be the lowest by the other methods. These calculations missed their check against measurements. ωB97M-V's barriers are 13 kJ/mol (17%) off on average for molecules in water, and order 49 of 53 clearly different pairs rightly, but its differences are about as far off as the measured ones are large. Against films' etch rates it's 27 kJ/mol (30%) off for Si, Ge and their compounds, and 44 (54%) too low for metals' oxides. It orders only 24 of 35 clear pairs of films rightly, and wrongly makes nitride faster than silica in dilute HF, and Ge slower than Si in H₂O₂.", "A metal starts with at most four neighbours here, fewer than it has in many solids, and so may react far more easily than its film. Its levels include its uptake of water, which is taken to be fast, so they aren't like for like with a nonmetal's. It can take up only the case's own few waters, which it shares with any second metal, so it may still have too few.", "The etchant's parts start together, and the cost of bringing them together from a dilute bath is left out."], "members": [{"member": "Al(OH)₂(H₂O)–PH₂", "ωB97M-V": 16.3, "PBE0-D3(BJ)": 0.0, "r²SCAN-D4": 0.3, "LC-ωPBE-D3(BJ)": 4.1, "CCSD(T)": 13.0, "ωB97M-V in C-PCM": 1.1}, {"member": "Ga(OH)₂(H₂O)–PH₂", "ωB97M-V": 18.7, "PBE0-D3(BJ)": 1.0, "r²SCAN-D4": 1.0, "LC-ωPBE-D3(BJ)": 4.8, "CCSD(T)": 18.2, "ωB97M-V in C-PCM": 3.8}, {"member": "In(OH)₂(H₂O)–PH₂", "ωB97M-V": 19.7, "PBE0-D3(BJ)": 3.7, "r²SCAN-D4": 4.2, "LC-ωPBE-D3(BJ)": 4.7, "CCSD(T)": 18.8, "ωB97M-V in C-PCM": 5.0}], "agreement": {"margin": 4.0, "all methods": {"on_each_member's_sign": {"agree": 0, "disagree": 0, "too_close_to_tell": 3}, "on_each_pair's_order": {"agree": 0, "disagree": 0, "too_close_to_tell": 3}}, "PBE0-D3(BJ) against ωB97M-V": {"on_each_member's_sign": {"agree": 0, "disagree": 0, "too_close_to_tell": 3}, "on_each_pair's_order": {"agree": 0, "disagree": 0, "too_close_to_tell": 3}, "mean_difference": -16.7, "mean_absolute_difference_as_percent_of_the_mean_size": 91.4, "mean_absolute_difference_in_changes_between_members_as_percent_of_their_mean_size": null}, "r²SCAN-D4 against ωB97M-V": {"on_each_member's_sign": {"agree": 1, "disagree": 0, "too_close_to_tell": 2}, "on_each_pair's_order": {"agree": 0, "disagree": 0, "too_close_to_tell": 3}, "mean_difference": -16.4, "mean_absolute_difference_as_percent_of_the_mean_size": 89.9, "mean_absolute_difference_in_changes_between_members_as_percent_of_their_mean_size": null}, "LC-ωPBE-D3(BJ) against ωB97M-V": {"on_each_member's_sign": {"agree": 3, "disagree": 0}, "on_each_pair's_order": {"agree": 0, "disagree": 0, "too_close_to_tell": 3}, "mean_difference": -13.7, "mean_absolute_difference_as_percent_of_the_mean_size": 75.1, "mean_absolute_difference_in_changes_between_members_as_percent_of_their_mean_size": null}, "CCSD(T) against ωB97M-V": {"on_each_member's_sign": {"agree": 3, "disagree": 0}, "on_each_pair's_order": {"agree": 0, "disagree": 0, "too_close_to_tell": 3}, "mean_difference": -1.57, "mean_absolute_difference_as_percent_of_the_mean_size": 8.6, "mean_absolute_difference_in_changes_between_members_as_percent_of_their_mean_size": null}, "ωB97M-V in C-PCM against ωB97M-V": {"on_each_member's_sign": {"agree": 1, "disagree": 0, "too_close_to_tell": 2}, "on_each_pair's_order": {"agree": 0, "disagree": 0, "too_close_to_tell": 3}, "mean_difference": -14.9, "mean_absolute_difference_as_percent_of_the_mean_size": 81.9, "mean_absolute_difference_in_changes_between_members_as_percent_of_their_mean_size": null}}}, {"quantity": "the free energy of the whole reaction with the neutral reagent, between separate molecules with no explicit water at 25 °C, in kJ/mol", "methods_and_checks": ["Each cluster is a free molecule, whose name gives the bond that breaks after a dash, or as atoms 1 and 2 of its SMILES, and one step's rate isn't a film's etch rate. The functionals' values are def2-TZVPD single points by PySCF 2.15.1, in SMD water unless another continuum is named, on B3LYP-D4's structures, which a learned potential proposed, and with B3LYP-D4's vibrations. Any CCSD(T) is Psi4 1.11's DLPNO, with MP2's correction to the basis limit and ωB97M-V's solvation. The separate reactants are the cluster alone, and the etchant with its waters, each at 1 mol/L but for water, which is pure.", "Against eight measured equilibria, ωB97M-V's net reactions are 28 kJ/mol (109%) too favourable for the four in which HF replaces a borate's OH, and 6 (47%) off on average for the rest."], "members": [{"member": "Al(OH)₂(H₂O)–PH₂", "ωB97M-V": -132.5, "PBE0-D3(BJ)": -122.4, "r²SCAN-D4": -129.9, "LC-ωPBE-D3(BJ)": -125.2, "CCSD(T)": -131.0, "ωB97M-V in C-PCM": -132.0}, {"member": "Ga(OH)₂(H₂O)–PH₂", "ωB97M-V": -83.5, "PBE0-D3(BJ)": -77.4, "r²SCAN-D4": -81.9, "LC-ωPBE-D3(BJ)": -80.5, "CCSD(T)": -80.8, "ωB97M-V in C-PCM": -82.6}, {"member": "In(OH)₂(H₂O)–PH₂", "ωB97M-V": -66.9, "PBE0-D3(BJ)": -60.0, "r²SCAN-D4": -64.4, "LC-ωPBE-D3(BJ)": -66.9, "CCSD(T)": -66.4, "ωB97M-V in C-PCM": -64.1}], "agreement": {"margin": 4.0, "all methods": {"on_each_member's_sign": {"agree": 3, "disagree": 0}, "on_each_pair's_order": {"agree": 3, "disagree": 0}}, "PBE0-D3(BJ) against ωB97M-V": {"on_each_member's_sign": {"agree": 3, "disagree": 0}, "on_each_pair's_order": {"agree": 3, "disagree": 0}, "mean_difference": 7.7, "mean_absolute_difference_as_percent_of_the_mean_size": 8.2, "mean_absolute_difference_in_changes_between_members_as_percent_of_their_mean_size": 6.1}, "r²SCAN-D4 against ωB97M-V": {"on_each_member's_sign": {"agree": 3, "disagree": 0}, "on_each_pair's_order": {"agree": 3, "disagree": 0}, "mean_difference": 2.23, "mean_absolute_difference_as_percent_of_the_mean_size": 2.4, "mean_absolute_difference_in_changes_between_members_as_percent_of_their_mean_size": 1.5}, "LC-ωPBE-D3(BJ) against ωB97M-V": {"on_each_member's_sign": {"agree": 3, "disagree": 0}, "on_each_pair's_order": {"agree": 3, "disagree": 0}, "mean_difference": 3.43, "mean_absolute_difference_as_percent_of_the_mean_size": 3.6, "mean_absolute_difference_in_changes_between_members_as_percent_of_their_mean_size": 11.1}, "CCSD(T) against ωB97M-V": {"on_each_member's_sign": {"agree": 3, "disagree": 0}, "on_each_pair's_order": {"agree": 3, "disagree": 0}, "mean_difference": 1.57, "mean_absolute_difference_as_percent_of_the_mean_size": 1.7, "mean_absolute_difference_in_changes_between_members_as_percent_of_their_mean_size": 3.4}, "ωB97M-V in C-PCM against ωB97M-V": {"on_each_member's_sign": {"agree": 3, "disagree": 0}, "on_each_pair's_order": {"agree": 3, "disagree": 0}, "mean_difference": 1.4, "mean_absolute_difference_as_percent_of_the_mean_size": 1.5, "mean_absolute_difference_in_changes_between_members_as_percent_of_their_mean_size": 3.5}}}]}